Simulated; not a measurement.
{"material": "amorphous Ge₃₀Sn₆As₅Te₅₉", "family": "selector and phase-change alloys", "design": {"base": "Te", "second": "Sn", "second_percent": 6, "third": "As", "third_percent": 5, "fourth": "Ge", "fourth_percent": 30}, "nominal_atomic_percent": {"As": 5.0, "Ge": 30.0, "Sn": 6.0, "Te": 59.0}, "method": "One cell of this glass, which learned potentials quenched from the melt and DFT then relaxed. One cell's values scatter about the glass's. The melts were cooled under a load, which was chosen to bring six trial glasses near their measured densities. So fast a quench leaves more disorder than a real glass has, and the composition may really crystallise or unmix. VASP then calculated the cells in r²SCAN+rVV10 at one k-point, without spin. A cell counts as relaxed if no force is over 0.15 eV/Å. A learned potential proposes how the ions follow a strain or a field, and directions in which it slides are pinned. That can leave one cell's modulus a fifth too high. The moduli are Voigt's averages, an upper bound. Neighbours are counted within 0.4 Å of the sum of their covalent radii but not across four-membered rings, and their means are over the atoms. The mean bond length averages each kind of bond's median. The formation energy is from the elements' crystals and molecules, whose runs had their own cutoff and k-meshes, with no correction. The electrons' responses are plain r²SCAN's. The spectrum is of independent electrons on a finer mesh, with the empty bands raised by HSE06's shift. Tauc's line is fitted where α is 100,000 to 400,000 per cm. The index is at 1550 nm, from that spectrum alone. The index leaves out the defects' absorption, below the Tauc gap or under 0.25 eV in r²SCAN. A nearly gapless cell's index can be a fifth from the others'.", "check_against_measurements": {"summary": "Against measurements on chalcogenide films and glasses, this method's mean error, and its root-mean-square error in a change, were: density 3% low and 4% (32 cases, and 1 with no value); Young's modulus 14% low and 20% (32 cases); index 7% high and 11% (18 cases); dielectric constant κ 4% high and 24% (8 cases, and 2 with no value); Tauc gap 22% low and 29% (27 cases). Over amorphous materials of all sorts, they were 1% high and 2% for 50 bond lengths, and 1% high and 13% for 53 coordination numbers. Between like materials the Tauc gap did no better than predicting no change. There were too few cases to judge dielectric constant κ. No formation energy or thermal conductivity was compared.", "properties": {"density": {"bar": "met", "least_change_taken_as_resolved": "10%"}, "Young's modulus": {"bar": "missed, with an error in a change of 20%, against a bar of 13% and 44% for predicting no change", "least_change_taken_as_resolved": "22%"}, "refractive index": {"bar": "missed, with an error in a change of 11%, against a bar of 3.5% and 22% for predicting no change", "least_change_taken_as_resolved": "13%"}, "mean bond length": {"bar": "missed, with an error in a change of 2.7% among films, against a bar of 2% and 22% for predicting no change", "least_change_taken_as_resolved": "4%"}, "mean coordination number": {"bar": "missed, with an error in a change of 13% (15% among films), against a bar of 10% and 69% for predicting no change", "least_change_taken_as_resolved": "17%"}}, "failed": {"Tauc gap, between like materials": "an error in a change of 29%, against a bar of 9% and 24% for predicting no change"}}, "doubts": ["Its gap in r²SCAN is under 0.25 eV on the spectrum's finer mesh, and defect levels often inflate such a cell's ε∞, which here is 18.9."], "atoms_in_the_cell": {"As": 6, "Ge": 30, "Sn": 6, "Te": 60}, "density_g_per_cm3": 5.534, "youngs_modulus_gpa": 25.884, "mean_coordination": 2.882, "mean_bond_length_angstrom": 2.745, "formation_energy_ev_per_atom": 0.031, "refractive_index": 4.831, "tauc_gap_ev": 0.383, "bulk_modulus_gpa": 18.966, "shear_modulus_gpa": 10.17, "electronic_dielectric_constant": 18.872, "hse06_gap_between_levels_at_gamma_ev": 0.546, "failures": [], "structure_from_the_learned_potential": {"cubic_cell_side_angstrom": 14.786, "positions_angstrom": {"As": [[9.364, 1.231, 7.311], [11.121, 11.007, 2.785], [9.337, 1.962, 9.629], [13.687, 2.638, 13.99], [3.312, 8.111, 9.493], [0.623, 12.282, 11.545]], "Ge": [[0.181, 13.963, 14.501], [7.686, 3.379, 2.283], [1.81, 3.274, 6.409], [4.164, 10.256, 8.667], [9.664, 8.331, 13.043], [1.737, 13.999, 6.854], [3.844, 8.316, 11.97], [8.059, 14.728, 10.006], [12.613, 4.97, 10.963], [1.189, 10.205, 13.997], [8.202, 9.279, 9.999], [3.75, 0.923, 3.323], [6.953, 6.763, 0.482], [1.427, 6.918, 6.199], [11.429, 1.166, 10.68], [11.822, 1.616, 6.768], [2.646, 3.472, 14.016], [8.904, 9.762, 0.19], [6.887, 14.439, 2.406], [5.826, 1.741, 12.468], [4.685, 11.782, 2.041], [10.156, 0.541, 3.758], [12.812, 9.232, 11.087], [6.016, 5.104, 13.434], [4.669, 13.758, 10.612], [8.764, 3.487, 6.64], [13.385, 9.494, 7.497], [0.275, 0.258, 3.689], [6.384, 7.628, 6.383], [10.266, 7.08, 2.243]], "Sn": [[7.458, 11.833, 7.302], [4.934, 3.985, 9.307], [0.712, 4.156, 2.691], [14.688, 6.354, 14.304], [11.932, 13.484, 6.967], [14.124, 9.018, 3.741]], "Te": [[2.66, 1.476, 8.027], [10.384, 6.377, 4.745], [12.626, 1.051, 2.772], [9.339, 5.412, 0.432], [7.355, 14.408, 12.526], [7.249, 3.752, 11.449], [3.756, 13.595, 5.107], [9.866, 5.417, 7.992], [1.572, 5.195, 8.162], [2.644, 12.471, 8.995], [4.653, 14.234, 0.963], [6.299, 4.107, 6.54], [0.32, 0.073, 11.927], [6.281, 11.118, 10.038], [6.062, 5.51, 2.658], [2.445, 11.593, 3.321], [1.758, 9.21, 1.544], [10.147, 10.375, 11.433], [0.305, 4.36, 12.098], [7.771, 7.251, 11.574], [2.463, 5.677, 0.842], [3.348, 4.068, 4.395], [10.023, 12.754, 4.615], [12.006, 7.109, 12.768], [13.26, 11.658, 8.89], [9.638, 12.846, 9.092], [3.826, 5.575, 12.035], [11.309, 3.119, 12.447], [5.39, 2.848, 0.06], [9.071, 0.421, 1.26], [12.336, 0.098, 14.707], [2.839, 11.974, 13.051], [13.578, 11.972, 2.551], [1.093, 9.461, 6.674], [14.341, 12.846, 5.191], [12.237, 4.005, 8.094], [8.775, 9.099, 7.489], [4.819, 9.926, 6.171], [9.822, 3.668, 4.195], [12.813, 7.518, 9.032], [6.89, 10.901, 13.836], [11.312, 13.822, 12.129], [13.39, 0.952, 8.976], [11.77, 9.454, 5.453], [6.36, 1.499, 4.174], [6.913, 12.017, 3.385], [12.942, 4.406, 1.014], [14.416, 2.443, 5.212], [12.436, 8.3, 1.42], [10.374, 11.872, 0.409], [3.711, 6.867, 4.933], [13.705, 11.422, 13.603], [5.587, 6.953, 8.906], [1.108, 8.411, 12.14], [3.392, 1.158, 11.763], [14.27, 6.165, 4.692], [5.93, 0.27, 8.574], [1.243, 1.726, 0.842], [4.786, 9.725, 0.422], [8.403, 8.889, 2.573]]}}, "structure_relaxed_by_dft": {"cubic_cell_side_angstrom": 14.887, "positions_angstrom": {"As": [[9.462, 1.117, 7.372], [11.326, 10.999, 2.453], [9.411, 1.976, 9.655], [13.813, 2.779, 14.172], [3.371, 8.105, 9.415], [0.754, 12.211, 11.56]], "Ge": [[0.118, 14.026, 14.59], [7.821, 3.409, 2.218], [1.54, 3.291, 6.439], [4.235, 10.264, 8.589], [9.67, 8.235, 13.181], [2.083, 14.038, 6.758], [3.898, 8.431, 11.908], [8.131, 14.822, 10.07], [12.657, 5.121, 11.197], [1.344, 10.261, 14.164], [8.247, 9.36, 10.1], [3.821, 0.882, 3.193], [7.014, 6.872, 0.663], [1.335, 6.927, 6.219], [11.536, 1.214, 10.705], [11.87, 1.735, 6.788], [2.758, 3.543, 14.072], [8.851, 9.777, 0.135], [6.939, 14.536, 2.263], [5.841, 1.82, 12.55], [4.773, 11.763, 2.018], [10.083, 0.693, 3.648], [12.832, 9.267, 11.284], [6.174, 5.239, 13.509], [4.731, 13.871, 10.778], [8.747, 3.34, 6.639], [13.512, 9.643, 7.795], [0.245, 0.177, 3.646], [6.637, 7.653, 6.466], [10.277, 7.061, 2.362]], "Sn": [[7.403, 12.095, 7.446], [4.936, 4.058, 9.511], [0.758, 4.202, 2.712], [0.03, 6.635, 14.558], [11.991, 13.129, 6.985], [14.294, 9.452, 3.931]], "Te": [[2.477, 1.432, 8.016], [10.168, 6.465, 4.937], [12.69, 0.94, 2.757], [9.385, 5.506, 0.377], [7.183, 14.423, 12.535], [7.305, 3.76, 11.466], [4.06, 13.686, 5.017], [9.85, 5.358, 7.93], [1.317, 5.203, 8.209], [2.68, 12.508, 8.915], [4.66, 14.233, 0.87], [6.275, 3.954, 6.704], [0.368, 14.775, 11.93], [6.216, 11.145, 10.142], [6.11, 5.433, 2.726], [2.519, 11.662, 3.363], [1.761, 9.302, 1.699], [10.157, 10.397, 11.618], [0.278, 4.549, 12.394], [7.895, 7.209, 11.521], [2.546, 5.685, 0.888], [3.252, 4.068, 4.521], [9.767, 13.148, 4.688], [12.101, 7.152, 13.071], [13.385, 11.725, 9.328], [9.667, 12.86, 9.2], [3.893, 5.677, 12.151], [11.385, 3.149, 12.57], [5.52, 2.931, 0.044], [9.109, 0.399, 1.097], [12.392, 0.044, 14.67], [2.975, 12.035, 13.182], [13.703, 12.038, 2.27], [1.103, 9.443, 6.886], [14.762, 13.176, 5.587], [12.247, 4.011, 8.186], [8.826, 9.226, 7.571], [4.965, 9.846, 6.118], [9.968, 3.666, 4.253], [12.871, 7.566, 9.198], [6.771, 10.755, 13.862], [11.37, 13.951, 12.16], [13.334, 0.743, 8.82], [11.969, 10.238, 5.773], [6.425, 1.542, 4.012], [7.076, 12.142, 3.325], [13.113, 4.543, 1.144], [14.346, 2.487, 4.933], [12.397, 8.568, 1.675], [10.424, 11.829, 0.145], [3.719, 6.806, 5.096], [13.985, 11.523, 13.686], [5.683, 6.978, 8.965], [1.162, 8.469, 12.248], [3.45, 1.315, 11.706], [14.36, 6.343, 4.513], [5.998, 0.097, 8.603], [1.255, 1.876, 0.798], [4.741, 9.573, 0.502], [8.421, 8.928, 2.547]]}}, "run_times": ["melt and quench on a learned NEP in LAMMPS, and an anneal on PET-MAD-S 1.6, 6 runs (98 to 102 atoms): 626 to 1,014 s each on 4 vCPUs (Intel Xeon).", "r²SCAN+rVV10 relaxation in VASP, 5 runs (98 to 102 atoms): 537 to 1,395 s each on 16 vCPUs (AMD EPYC, Intel Xeon).", "r²SCAN response to a field in VASP, with no result, 2 runs: 93 to 100 s each on 16 vCPUs (Intel Xeon).", "r²SCAN+rVV10 elastic constants in VASP, 5 runs (98 to 102 atoms): 692 to 1,383 s each on 16 vCPUs (AMD EPYC, Intel Xeon).", "HSE06 levels in VASP, 3 runs (98 to 102 atoms): 160 to 322 s each on 16 vCPUs (AMD EPYC, Intel Xeon).", "r²SCAN optical spectrum in VASP, 3 runs (98 to 102 atoms): 412 to 658 s each on 16 vCPUs (AMD EPYC, Intel Xeon).", "r²SCAN response to a field in VASP (102 atoms): 3,991 s on 16 vCPUs (AMD EPYC).", "r²SCAN+rVV10 force constants in VASP (102 atoms): 876 s on 16 vCPUs (AMD EPYC)."]}